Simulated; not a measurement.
{"formula": "Cu7Al3", "space_group": "C2/m", "property": "electric field gradients and quadrupole couplings", "method": {"name": "r²SCAN", "program": "dft", "known_error": "In our tests on 74 crystals, 83 quadrupole couplings of various elements lay typically 10% from the measured ones, and within 25% four times in five, though small ones can be far off."}, "notes": ["The gradients are for atoms at rest. Vzz is the tensor's principal value of largest size. A coupling is the size of eQVzz/h, for the isotope's tabulated quadrupole moment Q (Stone, IAEA, INDC(NDS)-0833, 2021). A site's number counts its element's sites in the structure's order."], "caution": "Some of these results are doubtful; see the notes after them.", "structure": {"cell": {"a": 13.208, "b": 3.75, "c": 5.125, "beta": 105.23}, "sites": [["Cu", "2a", 0, 0, 0], ["Cu", "4i", 0.2007, 0, 0.6086], ["Cu", "4i", 0.3987, 0, 0.1939], ["Cu", "4i", 0.4019, 0, 0.6952], ["Al", "2c", 0, 0, 0.5], ["Al", "4i", 0.1965, 0, 0.1135]], "relaxed_in": "r²SCAN", "starting_structure": "a calculated one from the Alexandria database"}, "values": {"sites": {"Cu1": {"Vzz_1e21_V_per_m2": -2.82, "asymmetry": 0.24, "Vzz_axis": "along b", "isotope": "63Cu", "quadrupole_coupling_size_MHz": 15.0, "highest_NQR_line_MHz": 7.56}, "Cu2": {"Vzz_1e21_V_per_m2": 1.84, "asymmetry": 0.22, "Vzz_axis": "at 26° to its shortest bond (to Al)", "isotope": "63Cu", "quadrupole_coupling_size_MHz": 9.78, "highest_NQR_line_MHz": 4.93}, "Cu3": {"Vzz_1e21_V_per_m2": -2.53, "asymmetry": 0.47, "Vzz_axis": "at 55° to its shortest bond (to Cu)", "isotope": "63Cu", "quadrupole_coupling_size_MHz": 13.5, "highest_NQR_line_MHz": 6.98}, "Cu4": {"Vzz_1e21_V_per_m2": -1.09, "asymmetry": 0.18, "Vzz_axis": "at 49° to its shortest bond (to Cu)", "isotope": "63Cu", "quadrupole_coupling_size_MHz": 5.82, "highest_NQR_line_MHz": 2.93}, "Al1": {"Vzz_1e21_V_per_m2": 0.62, "asymmetry": 0.06, "isotope": "27Al", "quadrupole_coupling_size_MHz": 2.2, "highest_NQR_line_MHz": 0.659}, "Al2": {"Vzz_1e21_V_per_m2": -0.12, "asymmetry": 0.89, "isotope": "27Al", "quadrupole_coupling_size_MHz": 0.418, "highest_NQR_line_MHz": 0.113}}}, "ground_state": {"method": "r²SCAN", "program": "dft", "energy_above_hull_meV_per_atom": 25, "magnetic_order": "none"}, "notes_on_the_results": {"notes": ["By Löwdin's projections, Cu1's d orbitals hold 9.75 electrons, and dxy + dx²−y² − (dxz + dyz)/2 − dz² is −0.04, with z along the axis of Vzz; Cu2's d orbitals hold 9.74 electrons, and dxy + dx²−y² − (dxz + dyz)/2 − dz² is +0.02, with z along the axis of Vzz; Cu3's d orbitals hold 9.74 electrons, and dxy + dx²−y² − (dxz + dyz)/2 − dz² is −0.03, with z along the axis of Vzz. These counts move charge from anions to cations, so they compare only between sites with like neighbours, and to about 0.03 electron. A positive imbalance makes Vzz more positive, but uneven p orbitals, which aren't counted, often outweigh it.", "At Al1 and Al2, a coarser mesh of k-points may change the gradient by up to a quarter, or by 0.04 × 10²¹ V/m² where it is small.", "Where the asymmetry is near 1, Vzz's sign and axis say little.", "The remaining notes are on the crystal's structure and ground state.", "Another structure of this formula, one built by analogy with a form of Cu₇In₃, in space group P-1, lies 13 meV per atom below the crystal."]}, "run_times": {"this_property": ["r²SCAN single point with electric field gradients, 2 runs (10 atoms): 27 s (1,600 k-points) and 60 s (3,600 k-points) on 16 vCPUs (AMD EPYC).", "r²SCAN single point (10 atoms, 800 k-points): 21 s on 16 vCPUs (AMD EPYC).", "Together these used 29 vCPU-minutes."]}}